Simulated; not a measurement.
{"formula": "Li4GaRuO6", "space_group": "C2", "property": "altermagnetism and spin splitting", "method": {"name": "r²SCAN", "program": "dft", "known_error": "Its classing of a given order agreed with a second analysis for all 137 antiferromagnets in our tests, so it is as sure as the calculated order and structure."}, "notes": ["These values belong to the calculated collinear order, which may well not be the real one, and another order would have others.", "In the calculated order, spins are opposed in half of the Ru–Ru pairs at 5.07 Å and in all at 5.84 Å. The real crystal's pattern can be another.", "The remaining notes are on the crystal's structure and ground state.", "r²SCAN can choose the wrong magnetic order, or give one to a crystal that really has none."], "caution": "The crystal's structure or ground state is in some doubt; see the notes after the results.", "structure": {"cell": {"a": 5.069, "b": 8.759, "c": 5.072, "beta": 109.74}, "sites": [["Li", "2a", 0, 0, 0], ["Li", "2a", 0, 0.3201, 0], ["Li", "2a", 0, 0.6577, 0], ["Li", "2b", 0, 0.1596, 0.5], ["Ga", "2b", 0, 0.8262, 0.5], ["Ru", "2b", 0, 0.4922, 0.5], ["O", "4c", 0.2241, 0.6579, 0.7328], ["O", "4c", 0.2428, 0.4842, 0.2717], ["O", "4c", 0.2494, 0.8376, 0.2699]], "relaxed_in": "r²SCAN", "starting_structure": "a calculated one from the Open Quantum Materials Database"}, "values": {"is_altermagnet": false, "largest_spin_moment_within_a_sphere_μB": 1.6}, "ground_state": {"method": "r²SCAN", "program": "dft", "energy_above_hull_meV_per_atom": 12, "magnetic_order": "antiferromagnetic"}, "notes_on_the_results": {"notes": ["It isn't an altermagnet, since a translation takes one spin's atoms to the other's, which makes the two spins' bands the same at every k-point. None of the orders that were searched is one.", "The remaining notes are on the crystal's structure and ground state.", "A non-collinear magnetic order, of which none was calculated, is likely to be lower.", "Without a U, the gap in r²SCAN of a compound with moments on an open d shell can be several times too narrow.", "The ground state leaves out spin–orbit coupling, which is strong on Ru, and can change or remove the moments, and with them the order and any gap."]}}